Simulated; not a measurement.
{"formula": "RbNa2Te4", "space_group": "C2/c", "property": "electric field gradients and quadrupole couplings", "method": {"name": "r²SCAN+rVV10", "program": "dft", "known_error": "In our tests on 74 crystals, 83 quadrupole couplings of various elements lay typically 10% from the measured ones, and within 25% four times in five, though small ones can be far off."}, "notes": ["The gradients are for atoms at rest. Vzz is the tensor's principal value of largest size. A coupling is the size of eQVzz/h, for the isotope's tabulated quadrupole moment Q (Stone, IAEA, INDC(NDS)-0833, 2021). A site's number counts its element's sites in the structure's order.", "Spin–orbit coupling is left out, which can move the gradients at and beside Te. In our tests it moved some heavy elements' by next to nothing, and Bi's in Bi₂Se₃ by over half."], "caution": "Some of these results are doubtful; see the notes after them.", "structure": {"cell": {"a": 20.758, "b": 5.028, "c": 9.345, "beta": 103.3}, "sites": [["Rb", "4e", 0, 0.1176, 0.25], ["Na", "8f", 0.2455, 0.4761, 0.6238], ["Te", "8f", 0.1361, 0.3945, 0.821], ["Te", "8f", 0.1399, 0.0127, 0.0691]], "relaxed_in": "r²SCAN+rVV10", "starting_structure": "a calculated one from the Alexandria database"}, "values": {"sites": {"Rb": {"Vzz_1e21_V_per_m2": -3.03, "asymmetry": 0.26, "isotope": "87Rb", "quadrupole_coupling_size_MHz": 9.79, "highest_NQR_line_MHz": 4.95}, "Na": {"Vzz_1e21_V_per_m2": -0.54, "asymmetry": 0.76, "Vzz_axis": "at 20° to its shortest bond (to Te)", "isotope": "23Na", "quadrupole_coupling_size_MHz": 1.36, "highest_NQR_line_MHz": 0.743}, "Te1": {"Vzz_1e21_V_per_m2": -48.1, "asymmetry": 0.37}, "Te2": {"Vzz_1e21_V_per_m2": 74.4, "asymmetry": 0.41}}}, "ground_state": {"method": "r²SCAN+rVV10", "program": "dft", "energy_above_hull_meV_per_atom": 73, "magnetic_order": "none"}, "notes_on_the_results": {"notes": ["At Rb, Te1 and Te2, a coarser mesh of k-points may change the gradient by up to a quarter, or by 0.04 × 10²¹ V/m² where it is small."]}, "run_times": {"this_property": ["r²SCAN+rVV10 single point with electric field gradients, 2 runs (14 atoms): 32 s (200 k-points) and 33 s (441 k-points) on 16 vCPUs (Intel Xeon)."]}}